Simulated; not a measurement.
{"formula": "Ag3BiS3", "space_group": "P2_1/c", "property": "point defect", "of": {"defect": "S vacancy", "site": ["S", "4e", 0.4354, 0.6615, 0.6044]}, "method": {"name": "DD-RSH-CAM supercell at one k-point, with the atoms held where r²SCAN left them after a search in PBEsol, and corrected for its size", "program": "VASP 6.6.1, with our DFT code for the band gap and the permittivities, and pydefect 0.10.1 for the correction", "known_error": "Seven anion vacancies' levels were 0.2 eV from measured ones on average."}, "notes": ["VASP then ran DD-RSH-CAM on four of the defect's structures and on the perfect cell, with the atoms held. Those are the states that were stable in r²SCAN or might become so, and the hybrid hasn't tested any other charge. The valence-band top is the perfect cell's highest level, moved by r²SCAN's step from its k-point to the true top, and the gap of 2.1 eV is DD-RSH-CAM's by our DFT code. These values leave out spin–orbit coupling, which narrows the ground state's gap by 0.16 eV. DD-RSH-CAM's share of exact exchange falls from 100% at short range to 11% at long range, which is the inverse of the crystal's electronic permittivity, and is half way between at 0.4 Å.", "Only the nearest neighbours are listed, so longer bonds may be left out.", "The remaining notes are on the crystal's structure and ground state.", "r²SCAN puts Cu's and Ag's filled d levels too high, so such a compound's gap is typically 0.6 to 1.1 eV too narrow, and can close.", "With spin–orbit coupling a gap in r²SCAN is usually too narrow, so it needn't be nearer the real one than the gap without."], "caution": "Some of these results are doubtful; see the notes after them.", "values": {"host_band_gap_eV": 2.11, "stable_charges": [2, 0, -2], "further_charges_may_be_stable": true, "transition_levels": [{"charges": "+2/0", "above_valence_band_eV": 0.77, "below_conduction_band_eV": 1.34}, {"charges": "0/-2", "above_valence_band_eV": 1.76, "below_conduction_band_eV": 0.35}]}, "structure": {"cell": {"a": 6.991, "b": 15.668, "c": 6.338, "beta": 115.56}, "sites": [["Ag", "4e", 0.0247, 0.2407, 0.3125], ["Ag", "4e", 0.0823, 0.5987, 0.5307], ["Ag", "4e", 0.4337, 0.1981, 0.2204], ["Bi", "4e", 0.3115, 0.0386, 0.6802], ["S", "4e", 0.031, 0.6342, 0.9365], ["S", "4e", 0.2858, 0.0585, 0.2614], ["S", "4e", 0.4354, 0.6615, 0.6044]], "relaxed_in": "r²SCAN", "starting_structure": "a guess, made by putting other elements into another crystal's structure, and relaxing or resizing it with learned potentials"}, "ground_state": {"method": "r²SCAN", "program": "our DFT code", "energy_above_hull_meV_per_atom": 5, "magnetic_order": "none"}, "notes_on_the_results": {"notes": ["Charges from +2 to −2 were calculated, in a supercell of 84 atoms whose images lie 11.3 Å apart. There, at one mean-value k-point, away from Γ, VASP relaxed 15 defect structures with PBEsol, and then, with r²SCAN, the best at each charge that the defect held. A relaxation stops, often at its first step in the second functional, once it is predicted to gain under 4 meV more in the first or 8 meV in the second, and that gain is counted. One that runs out of steps may have up to 50 meV left. The size correction (after Kumagai and Oba) uses a static permittivity taken as 15.2 to 18.8 by axis. In our DFT code's perturbation theory with r²SCAN a polar vibration is too near zero in frequency to fix the permittivity, and that vibration is taken as real and very soft. Of three sites it is on the one that is lowest at a charge of +2, by 0.01 and 0.14 eV in PBEsol. Its other charges were started only there, and on another site its levels may differ.", "As the Fermi level rises through the gap, the defect's charge goes from +2 to 0, then −2. (+2/0) lies 0.77 eV above the valence-band top and 1.34 eV below the conduction-band bottom. It takes more than one electron at once, and there the charge +1 lies at most 0.77 eV higher (which is what a free hole adds to the charge of 0), so the size of any negative U isn't known. (0/−2) lies 1.76 eV above the valence-band top and 0.35 eV below the conduction-band bottom. It takes more than one electron at once, but there the charge −1 lies 0.07 eV higher, so near that a negative U isn't shown.", "Counting from the valence-band top, the study from r²SCAN's energies, in HSE06's gap of 1.9 eV, has (+2/0) at 0.64 eV; (0/−2) at 1.53 eV. That puts (+2/0) 1.24 eV and (0/−2) 0.36 eV below HSE06's conduction-band bottom.", "At a charge of +2, its 3 nearest Ag (at first 2.46 to 2.65 Å away) move about 0.5 Å outwards, and its nearest Bi (at first 2.57 Å away) moves about 0.5 Å outwards. At a charge of 0, one Ag atom nearby moves 1.3 Å towards the site, and then has 3 S at 2.59 to 2.89 Å, 3 Ag at 2.79 to 3.02 Å and 1 Bi at 3.07 Å, while one other Ag atom moves 1.2 Å towards the site. At a charge of −2, one Ag atom nearby moves 1.6 Å towards the site, and then has 2 S at 2.60 to 2.74 Å, 3 Ag at 2.82 to 3.03 Å and 1 Bi at 2.94 Å, while one other Ag atom moves 1.5 Å.", "The remaining notes are on the crystal's structure and ground state.", "The ground state's band edges weren't searched for again with spin–orbit coupling, so its gap with that may be too wide."]}, "run_times": {"this_property": ["Our DFT code, r²SCAN DFPT permittivity and Born charges with their ground state (28 atoms, 24 k-points, further k-points of its own for the field's response): 3.5 min on 16 vCPUs (Intel Xeon).", "Our DFT code, RPA@r²SCAN dielectric matrix at one q-point with its ground state (28 atoms, 3 k-points, 2,613 empty bands, 100 eV screening cutoff): 3.6 min on 16 vCPUs (Intel Xeon).", "Our DFT code, DD-RSH-CAM single point (28 atoms, 20 k-points): 3.3 min on 32 vCPUs (Intel Xeon).", "Our DFT code, DD-RSH-CAM's screened stand-in single point with band energies (28 atoms, 20 k-points, bands at 4 k-points): 5.2 min on 32 vCPUs (Intel Xeon).", "Our DFT code, r²SCAN single point (28 atoms, 16 k-points): 30 s on 4 vCPUs (Intel Xeon).", "Our DFT code, HSE06 single point with band energies (28 atoms, 20 k-points, bands at 4 k-points): 6.0 min on 32 vCPUs (Intel Xeon).", "Our DFT code, r²SCAN single point with band energies (28 atoms, 30 k-points, bands at 4 k-points): 18 s on 16 vCPUs (AMD EPYC).", "Our DFT code, r²SCAN DFPT Γ-point phonons, permittivity and Born charges with their ground state (28 atoms, 24 k-points, further k-points of its own for the field's response): 16 min on 16 vCPUs (Intel Xeon).", "Our DFT code, r²SCAN DFPT Γ-point phonons with their ground state (28 atoms, 96 k-points): 11 min on 16 vCPUs (Intel Xeon).", "pydefect, finite-size charge corrections, 18 runs: 2 to 3 s each on 4 vCPUs, summing to 40 s.", "Its runs, timed or not, include those on the perfect crystal, and the semilocal search for the defect's structures."]}}